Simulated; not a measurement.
{"property": "core-level binding energies and their shifts (XPS)", "surface": "amorphous SiO₂ with 4.1 OH per nm²", "species": "WCl6 (tungsten hexachloride), adsorbed whole. No atom of it is within bonding distance of the surface. It accepts 2 hydrogen bonds.", "series": ["Core levels after adsorption of compounds of W on amorphous SiO₂ with 4.1 OH per nm², changing the ligands", "Core levels after adsorption of WCl6 on hydroxylated amorphous oxides, changing the oxide", "Core levels after adsorption of WCl6 on hydroxylated SiO₂, changing its form and face", "Core levels after adsorption of WCl6 on the metals, nitrides and oxides that meet in selective deposition, changing the surface"], "slab": "The slab was cut from a glass that the learned potential PET-MAD-S 1.6 quenched from the melt, and that r²SCAN+rVV10 relaxed to zero stress. Its lower part is held, and the cut bonds there are capped with H or OH. That potential chose which silanols to condense, and annealed the top, and r²SCAN+rVV10 then chose among several forms. Here its cell has 60 O, 29 Si, 12 H, W and 6 Cl in all, on 1.45 nm², which makes 0.69 of the added species per nm². This is one patch of 1.5 nm² of one glass, whose sites differ from each other and from other patches'. It has strained small rings, and hollows about 5 Å deep. The clean face is metastable, as a rearranged form of a slab of 101 atoms lies about 1.6 eV lower in r²SCAN+rVV10.", "definition": "A binding energy is the energy that takes one electron out of that atom's core shell, with the other electrons relaxed and the nuclei held, as in the main line of an X-ray photoelectron spectrum (XPS). It counts from the clean face's vacuum level, with the substrate's own lines held where they are on the clean face, as spectra are aligned in practice. A measured spectrum counts from the sample's Fermi level, and so lies several eV lower, so it's the distances between the lines here, the substrate's included, that compare with one. A shift is this line less the other, so that a positive one is a higher binding energy. Its initial-state part is the change in the depth of the shell's Kohn–Sham level without a hole, and its final-state part is the rest, which is negative where the hole is better screened. Satellites, multiplets and vibrations are left out.", "method": "Plane-wave PAW DFT in VASP 6.6.1, in r²SCAN, HSE06 and PBEsol, all on that one structure, with a cutoff of 450 eV, real-space projectors, Gaussian smearing of 0.05 eV, the Γ point, and the Coulomb kernel cut off across the vacuum. The PAW files are O, Si_GW, H, W_sv_GW and Cl_GW. Each energy is the difference of two self-consistent total energies, with and without the hole (ΔSCF). The hole is spherical and has no spin, and the rest of the core is frozen. The runs have no spin. The electron leaves the slab. Our own classical correction turns the thin slab, with a hole in every cell, into a thick solid with one hole. It treats the hole as a charge in a layered dielectric (after Komsa and Pasquarello, Phys. Rev. Lett. 110, 095505, 2013), whose permittivity is the slab's own answer to a field in r²SCAN. With a hole the bands' fillings are held, with few or no empty bands, so VASP's warnings of too few bands and of their order are expected. The energy is minimised until a step gains under 3 meV, or for at most 16 steps (twice, if those still gain over 30), in PBEsol from the ground state's orbitals, and then in each other functional from the last one's. That aims at the state which grows out of the ground state, though where the hole pulls an empty level down, electrons can drift into it. Charges are Bader's, from critic2, and count the hole's own. They're only a rough guide to a shift, since a hole makes its atom's basin swell, and the border between two atoms of one element moves easily. So a species' gain of Bader electrons overstates what the hole draws from the slab, most of all where its atom is bonded to the surface. A bond here is a distance within about 0.4 Å of the sum of two covalent radii.", "scale": "The calculation gives only differences, so each functional is made to match one measured line of each element, which no shift depends on: W 4f7/2 at 31.4 eV from the Fermi level in tungsten (as given by the X-Ray Data Booklet), with HSE06 made to match r²SCAN on a smaller cell of it; Cl 2p3/2 at 207.39 eV in HCl gas (as given by Beach, 1985); O 1s at 539.9 eV in H2O gas (as given by Ozaki et al., 2016); Si 2p3/2 at 107.1 eV in SiH4 gas (our estimate from the 107.3 eV that Ozaki et al., 2016 give for Si 2p, which we take for the doublet's centre).", "known_errors": "Our lab check was on OH, water and small molecules on oxides, half of them on TiO₂. r²SCAN missed 14 measured shifts between two lines of one element in one sample by 0.30 eV on average, or 11% of their mean size (HSE06 by 0.31 eV and PBEsol by 0.29 eV), and by 1.1 at most, and had the right sign in 14 of the 14 of 0.2 eV or more. It missed 4 distances between lines of unlike elements by 0.34 eV on average, or 0.16% (HSE06 by 0.26 eV and PBEsol by 0.53 eV), and by 0.5 at most. That met our own marks. It had no case like this one, with such a species on this sort of substrate, so these values' errors may be larger. A transition metal's own line in a compound is less sure: r²SCAN missed 6 measured shifts of Ti, Cr, Fe and Co between gases by 0.45 eV on average, or 18% (HSE06 by 0.30 eV). The scale of W is set in a metallic crystal, and carries over to other materials less well. On such scales r²SCAN's binding energies of gases were off from measurements by -0.1 to +0.1 eV for Sn, -1.2 to -0.3 eV for Ti, -1.1 to -0.3 eV for Cr, +0.3 to +0.4 eV for Fe and +0.2 to +0.9 eV for Co (at most 0.3%), and no other element was tested. A distance between such a line and another element's has that error too, and shifts between like compounds should be surer. On the molecules by which we chose the PAW files, r²SCAN's shifts differed on average from those of all-electron PySCF, whose whole core relaxes, by 0.07 eV for W (1%; 4 molecules; 0.03 eV in the final-state part alone), 0.09 eV for Cl (3%; 7 molecules; 0.03 eV in the final-state part alone), 0.03 eV for O (2%; 8 molecules; 0.05 eV in the final-state part alone) and 0.18 eV for Si (7%; 6 molecules; 0.11 eV in the final-state part alone). In tests on a few insulators and semiconductors, a line moved by 0.03 eV on average and 0.16 at most with the holes twice as far apart, at the same coverage (21 holes, in PBEsol); by 0.03 eV on average and 0.10 at most with a thicker slab (9 holes, in PBEsol); by 0.01 eV on average and 0.08 at most with a finer k-mesh (15 holes, in PBEsol); by 0.03 eV on average and 0.13 at most with a cutoff of 600 eV and exact projectors (9 holes, in r²SCAN). Between our thin slabs of one compound, the distance of the substrate's own lines from each other varies by up to about 0.4 eV (0.7 in SrTiO₃). No shift of a surface species from a free molecule was checked against measurements, and such a one also has the error of the face's vacuum level. The lines are for this coverage, and include the field of the species in the other cells. In three PBEsol tests outside metals, a quarter of the coverage moved a line by 0.14 to 0.37 eV, or 14 to 27% of the species' change to the vacuum level. A line also depends on its structure: bonds 0.02 Å shorter moved one molecule's Hf 4f by 0.22 eV.", "substrate": {"about": "Its own lines are of a hole on one atom near the clean slab's middle, which is only 5 Å under its outermost atoms, moved by their initial-state shifts to the mean of that element's atoms there.", "binding_energy_eV": {"Si 2p3/2": {"r²SCAN": 108.86, "HSE06": 108.91, "PBEsol": 108.59}, "O 1s": {"r²SCAN": 538.2, "HSE06": 538.17, "PBEsol": 538.16}}, "standard_deviation_of_those_atoms'_levels_in_r²SCAN_eV": {"Si": 0.18, "O": 0.16}, "electronic_permittivity_in_the_slab's_middle_in_r²SCAN": 2.3, "change_of_the_vacuum_level_from_the_clean_face's_in_r²SCAN_eV": -0.07}, "lines": [{"line": "W 4f7/2", "atom": "W1", "which_is": "W in WCl6 (which has no bond to the surface), bonded to 6 Cl", "atoms_like_it_with_itself": 1, "bond_lengths_ang": {"Cl": [2.24, 2.26, 2.27, 2.29, 2.3, 2.4]}, "height_over_the_clean_face's_outermost_heavy_atom_ang": 0.6, "doubt": "Its energy was slow to settle, probably as electrons drifted into a level that the hole pulls down. So every functional's value may include some or all of that transfer, and a measured line may be split, or lie higher. The functionals differ by over 1 eV, which is far more than usual.", "binding_energy_eV": {"r²SCAN": 42.56, "HSE06": 43.03, "PBEsol": 41.99}, "shifts": [{"from": "free WCl6's W bonded to 6 Cl", "eV": {"r²SCAN": -0.61, "HSE06": -0.51, "PBEsol": -0.63}, "initial-state_part_in_r²SCAN_eV": 0.26, "final-state_part_in_r²SCAN_eV": -0.87}], "in_r²SCAN": {"bader_charge_without_and_with_the_hole_e": [2.48, 2.1], "species'_gain_of_bader_electrons_with_the_hole": 0.21, "correction_for_the_hole's_images_already_included_eV": 2.35}}, {"line": "Cl 2p3/2", "atom": "Cl2", "which_is": "Cl in WCl6 (which has no bond to the surface), bonded to W", "atoms_like_it_with_itself": 6, "bond_lengths_ang": {"W": [2.29]}, "height_over_the_clean_face's_outermost_heavy_atom_ang": 0.6, "doubt": "Its energy was slow to settle, probably as electrons drifted into a level that the hole pulls down. So every functional's value may include some or all of that transfer, and a measured line may be split, or lie higher. ", "binding_energy_eV": {"r²SCAN": 205.28, "HSE06": 205.34, "PBEsol": 205.21}, "shifts": [{"from": "free WCl6's Cl bonded to W", "eV": {"r²SCAN": -0.41, "HSE06": -0.39, "PBEsol": -0.47}, "initial-state_part_in_r²SCAN_eV": 0.29, "final-state_part_in_r²SCAN_eV": -0.7}], "in_r²SCAN": {"bader_charge_without_and_with_the_hole_e": [-0.41, 0.1], "species'_gain_of_bader_electrons_with_the_hole": 0.08, "range_of_the_like_atoms'_initial-state_shifts_from_this_one_eV": [-0.29, 0.42], "correction_for_the_hole's_images_already_included_eV": 2.38}}], "agreement_of_the_functionals": {"shifts_whose_sign_they_agree_on": 2, "shifts_whose_sign_they_disagree_on": 0, "their_mean_span": "0.10 eV, or 20% of the shifts' mean size"}, "structure": {"about": "In Å, with z along the outward normal. The atoms with lines are numbered, and the rest of the species and the slab's nearest atoms follow.", "cell_ang": [[12.048, 0.0, 0.0], [-0.184, 12.041, 0.0], [0.0, 0.0, 23.0]], "atoms": ["W1 0.00 0.00 0.00", "Cl2 -0.73 2.17 -0.01", "Cl 0.50 -2.21 -0.07", "Cl -1.23 -0.35 1.91", "Cl -1.98 -0.54 -1.24", "Cl 1.84 0.52 1.18", "Cl 1.04 0.34 -1.99", "H -3.50 1.03 -0.85", "H -3.62 -2.22 -0.74", "O 2.98 -3.01 -1.84", "O -4.24 1.65 -0.91", "H 4.30 -0.03 -0.74", "O 4.04 -0.97 -0.61", "O -4.05 -3.04 -1.02", "O -1.58 0.86 -4.16", "O -1.32 3.45 -3.06", "O 3.87 -0.97 -3.26", "O -3.15 4.07 -1.37", "O 1.48 -5.08 -1.84"]}, "run_times": ["the ground state of a slab in VASP, in PBEsol and then r²SCAN and then HSE06, with its answer to a field (108 atoms): 1,031 s on 16 vCPUs (AMD EPYC).", "a core hole of a slab in VASP, in PBEsol and then r²SCAN and then HSE06, 2 runs (108 atoms): 844 to 1,132 s each on 16 vCPUs (AMD EPYC)."]}